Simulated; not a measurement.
{"formula": "ScRhO3", "space_group": "P2_1/c", "property": "relaxed structure and formation energy", "method": {"name": "r²SCAN", "program": "dft", "known_error": "On oxides and halides in our tests, it missed measured formation enthalpies by 0.07 eV per atom and volumes by 1% on average. Its competing phases and elements may have used any of our builds. Put on one zero, their energies agreed within 0.13 meV per atom in nine of ten, but about one magnetic run in fifty ended in another state."}, "notes": ["A learned potential took the relaxation's first steps, and DFT finished it. No distortion of lower symmetry was looked for, except any that an order of spins or orbitals brings, so the crystal may be unstable against one.", "The hull is built from a list of measured and predicted phases of these elements, in the same method. Most of those were relaxed by a learned potential and then loosely by DFT, which in a few left the potential's cell as it was.", "In our tests the cohesive energies of 22 transition metals missed by 0.4 eV per atom on average, and a compound carries its elements' errors in proportion.", "A label such as Sc1 counts that element's sites, in the structure's order.", "The formation energy is relative to hcp Sc (ferromagnetic in r²SCAN, unlike the real metal; the moments lower that metal by about 40 meV per Sc atom), fcc Rh and O₂ molecules.", "In our tests on compounds of Rh, Ir, Pd, Pt or Au with oxygen or a halogen, the gap in r²SCAN was typically 30 to 50% narrower than HSE06's, which may itself be too wide."], "structure": {"cell": {"a": 7.466, "b": 7.45, "c": 10.293, "beta": 133.11}, "sites": [["Sc", "4e", 0.0639, 0.2342, 0.2891], ["Sc", "4e", 0.432, 0.7409, 0.7252], ["Rh", "2a", 0, 0, 0], ["Rh", "2b", 0.5, 0, 0], ["Rh", "2c", 0, 0, 0.5], ["Rh", "2d", 0.5, 0, 0.5], ["O", "4e", 0.0734, 0.7483, 0.9643], ["O", "4e", 0.1471, 0.5452, 0.7535], ["O", "4e", 0.2139, 0.5985, 0.2535], ["O", "4e", 0.2923, 0.1009, 0.5456], ["O", "4e", 0.3484, 0.0361, 0.1081], ["O", "4e", 0.4251, 0.25, 0.3899]], "relaxed_in": "r²SCAN", "before_relaxation": {"source": "a calculated one from the Materials Project", "space_group": "P2_1/c", "cell": {"a": 7.56, "b": 7.532, "c": 10.417, "beta": 133.14}, "sites": [["Sc", "4e", 0.0646, 0.2328, 0.2895], ["Sc", "4e", 0.4314, 0.7405, 0.7253], ["Rh", "2a", 0, 0, 0], ["Rh", "2b", 0.5, 0, 0], ["Rh", "2c", 0, 0, 0.5], ["Rh", "2d", 0.5, 0, 0.5], ["O", "4e", 0.0748, 0.7483, 0.9641], ["O", "4e", 0.1454, 0.5461, 0.7534], ["O", "4e", 0.214, 0.5997, 0.2537], ["O", "4e", 0.2928, 0.1024, 0.5461], ["O", "4e", 0.3497, 0.0365, 0.1096], ["O", "4e", 0.4239, 0.2499, 0.3881]]}}, "values": {"formation_energy_eV_per_atom": -2.373, "energy_above_hull_meV_per_atom": 2, "cohesive_energy_eV_per_atom": 5.97, "band_gap_eV": 1.53, "gap_is_direct": false, "least_direct_gap_eV": 1.54, "density_g_per_cm3": 6.22, "volume_Å3_per_atom": 10.45, "magnetic_order": "none", "dimensions_of_bonding": 3, "is_polar": false, "nearest_neighbours_Å": {"Rh–O": 2.03, "Sc–O": 2.05}, "neighbours": {"Sc1": "6 O at 2.05 to 2.27 Å [1 more O at 2.95 Å]", "Sc2": "7 O (6 at 2.06 to 2.25 and 1 at 2.75 Å) [1 more O at 3.01 Å]", "Rh1, Rh2, Rh3 and Rh4": "6 O at 2.03 to 2.09 Å [RhO₆ octahedron, angles 77 to 103°]", "O1, O3, O4, O5 and O6": "2 Rh at 2.03 to 2.08 Å and 2 Sc at 2.05 to 2.25 Å", "O2": "2 Rh at 2.05 and 2.09 Å and 3 Sc (1 at 2.10, 1 at 2.27 and 1 at 2.75 Å)"}, "shortest_distances_of_other_pairs_Å": {"Sc–Rh": 2.95, "Sc–Sc": 3.61, "Rh–Rh": 3.73}, "lowest_mixture_of_other_formulas": [{"formula": "Rh2O3", "space_group": "Pbcn", "share_of_atoms": 0.5, "formation_energy_eV_per_atom": -0.894, "structure_is_from": "the Materials Project"}, {"formula": "Sc2O3", "space_group": "Ia-3", "share_of_atoms": 0.5, "formation_energy_eV_per_atom": -3.857, "structure_is_from": "the Materials Project"}], "energy_above_that_mixture_meV_per_atom": 2}, "notes_on_the_results": {"notes": ["Through its 6 O, Sc1 shares a face with 1 Rh, edges with 1 Sc and 2 Rh, and corners with 6 Sc (Sc–O–Sc 120 to 145°) and 5 Rh. Through its 7 O, Sc2 shares a face with 1 Rh, edges with 1 Sc and 4 Rh, and corners with 6 Sc and 3 Rh. Through their 6 O, Rh1 and Rh4 each share faces with 2 Sc, edges with 2 Sc, and corners with 4 Sc and 6 Rh (Rh–O–Rh 131 to 132°). Through their 6 O, Rh2 and Rh3 each share edges with 4 Sc, and corners with 4 Sc and 6 Rh (Rh–O–Rh 131 to 134°).", "An estimate puts this formula's other structure higher. It rests on a stored DFT result in the DFT code's r²SCAN+rVV10, shifted by a fit to the scale of the DFT code's r²SCAN. Only the shift depends on a structure that a learned potential relaxed. The nearest is in space group Pnma, and is estimated to lie about 20 meV per atom higher.", "The relaxed crystal is itself among the listed phases, one from the Materials Project, and the Materials Project or the COD lists a sample in its space group.", "No moments survive from a start with parallel spins.", "The band gap is indirect, from Γ to a point near k = (0.25, 0, −0.25). At their nearest, the two edges' k-points lie 0.21 Å⁻¹ apart. The least direct gap lies at Γ. Here k is in the reciprocal axes of the conventional cell."]}, "run_times": {"relaxation_and_ground_state": ["The learned potential PET-MAD, first guess at the structure, which DFT may not use (40 atoms): 12 s on 4 vCPUs (Intel Xeon).", "r²SCAN single point, 2 runs (40 atoms): 14 s (3×3×3 k-mesh, spin-polarised) and 17 s (96 k-points) on 16 vCPUs (AMD EPYC).", "r²SCAN relaxation (40 atoms, 3×3×3 k-mesh, 5 steps): 14 s on 16 vCPUs (AMD EPYC).", "r²SCAN single point with band energies, 2 runs (40 atoms, 3×3×3 k-mesh): 9 s (bands at 15 k-points) and 17 s (bands at 47 k-points) on 16 vCPUs (AMD EPYC).", "Together these used 20 vCPU-minutes."]}}